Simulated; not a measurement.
{"material": "anatase TiO₂ with 1 Zr for Ti in 8 formula units, as a (101) film at +2% biaxial strain", "wanted": "its permittivity, soft modes and gap, as a capacitor's dielectric", "series": ["anatase TiO₂ with 1 Zr for Ti in 8 formula units, as a (hkl) film at +2% biaxial strain: the film's plane changes", "anatase TiO₂ with 1 Zr for Ti in 8 formula units, as a (101) film under biaxial strain: the strain changes", "anatase TiO₂ with 1 M for Ti in 8 formula units, as a (101) film at +2% biaxial strain: M changes"], "method": "Plane-wave PAW DFT in VASP 6.6.1 (a patched build, r10), at 0 K and without spin, in a neutral periodic cell, Ti₇ZrO₁₆. It has a cutoff of 600 eV, mostly the GW potentials, a correction for Pulay stress, and 8 k-points, moved a quarter of a step off Γ. The learned potential PET-MAD searched for distortions from 33 shaken starts, and PBEsol relaxed its lowest 2 minima and went on from the lowest. Each functional relaxed the atoms and the lattice itself, and went on downhill wherever a vibration at Γ was unstable, alone or with a strain, whose stiffness was taken from the learned potential. So only distortions with this cell's period were tried. The film is a bulk cell with no surfaces, which can stretch and shear out of its plane. Its strain is counted from the stress-free cell's lattice in the same functional, with the shear that its dopants' order gives it, and is positive in tension. Force constants are by central differences: along all 69 directions in PBEsol, and along the soft and polar ones (17 in r²SCAN+rVV10 and 21 in the LDA) in the others, with PBEsol's between the rest. Optical permittivities and Born charges are by perturbation theory, which VASP doesn't have for meta-GGAs. So each permittivity that is labelled r²SCAN+rVV10 has that functional's structure and forces, but PBEsol's optical part and Born charges on that structure. For fields of 1 MV/cm, the atoms are relaxed at fixed strain under the field's forces on their zero-field Born charges, with the symmetry that the field leaves. Gaps are on a finer mesh through Γ. A hybrid's is for the r²SCAN+rVV10 structure, as PBEsol's gap there plus the hybrid's change from it on a coarse mesh. The dielectric-dependent hybrid is PBE0 with its share of exact exchange set to 1 over PBEsol's mean optical permittivity there.", "definitions": "Permittivities are relative and at fixed strain, for one domain with classical ions at 0 K, and have no part from moving walls, hopping defects or carriers. a, b and c are the conventional axes of the ideal anatase structure, as this cell deforms them. Where it shears them, values along a, b and c are along the three perpendicular directions that lie nearest to them. A mean is a third of the trace. A numerical range is for every force constant being 0.1 eV/Å² stiffer or softer, and a permittivity is given as over a value where a direction that carries a dipole is too flat to resolve. The permittivity between two fields is the change in electric displacement over the change in field, each applied to the relaxed cell. An axis's soft mode is the lowest transverse vibration that gives at least a tenth of the ions' permittivity along it, or else the one that gives most. Where several give about a tenth, a slight change in the forces can change which that is. Even with no strain, a film's plane can split equal vibrations, and so their share. A negative frequency is an imaginary one. A polar distortion is one that allows a polarisation which the ions on their ideal sites wouldn't, and may be only a dopant's off-centring. Shifts are from the nearest ideal sites, less the anions' mean shift. Their polarisation has no part from the electrons, and includes that of the atoms that move around a dopant or vacancy, which isn't ferroelectricity. Space groups hold within 0.012 Å, and coordinations are Hoppe's effective ones. A cell's framework is the bonds of the cations on Ti's sites, up to 1.3 times each one's mean length. The cell counts as its phase while it keeps most of the ideal framework's bonds, gains few others, and keeps roughly its shape, so it may be tilted, distorted, or rebuilt around a dopant.", "known_errors": ["Against measurements, where the first method is judged by marks that were set beforehand. In these checks alone, a cell with any polar distortion counts as having a 1/ε of 0, since none of the measured crystals is ferroelectric.", "1/ε of rutile, anatase, SnO₂ and GeO₂ at room temperature, in r²SCAN+rVV10, PBEsol and the LDA: 7 values are off by a mean 27%, 31% and 21%, or with signs −23%, −31% and −19% (mark 20%). That misses.", "1/ε of rutile, titanates and BaZrO₃ under 50 K, in r²SCAN+rVV10, PBEsol and the LDA: 6 values are off by a mean 32%, 49% and 31%, or with signs −27%, −49% and −2.7% (mark 20%). That misses.", "1/ε between undoped oxides or their axes, in r²SCAN+rVV10, PBEsol and the LDA: 20 changes are off by 23%, 24% and 26% of their mean size (mark 50%); the sign is right in 20, 20 and 20 of 20 (mark 80%). That passes. Scored again afterwards, with each polar cell's own permittivity: 20 changes are off by 24%, 26% and 26% of their mean size; the sign is right in 20, 19 and 20 of 20.", "1/ε with doping or alloying, in rutile, perovskites and MgO, where Al in rutile has only a sign, in r²SCAN+rVV10, PBEsol and the LDA: 7 changes are off by 132%, 122% and 136% of their mean size (mark 50%); the sign is right in 8, 5 and 7 of 10 (mark 80%). That misses. Scored again afterwards, with each polar cell's own permittivity: 7 changes are off by 62%, 72% and 63% of their mean size; the sign is right in 8, 6 and 7 of 10.", "Anatase's soft mode under strain, with no measurement on strained rutile, in r²SCAN+rVV10, PBEsol and the LDA: 3 changes are off by 113%, 121% and 62% of their mean size (mark 50%); the sign is right in 3, 3 and 3 of 3 (mark 100%). That misses.", "SrTiO₃'s permittivity between ±1 MV/cm at room temperature, from a fit that is probably extrapolated, and which of two directions in rutile a field lowers more, in r²SCAN+rVV10, PBEsol and the LDA: 1 value is off by 39%, 54% and 17%, or with signs 39%, 54% and 17% (mark 30%); the sign is right in 1, 1 and 1 of 1 (mark 100%). That misses.", "Undoped oxides' soft modes at room temperature, in r²SCAN+rVV10, PBEsol and the LDA: 11 values are off by a mean 17%, 27% and 15%, or with signs −14%, −27% and −9% (mark 15%). That misses.", "Lattice constants from rutile to RuO₂, IrO₂ and SnO₂, in r²SCAN+rVV10, PBEsol and the LDA: 6 changes are off by 10%, 17% and 16% of their mean size (mark 20%); the sign is right in 6, 6 and 6 of 6 (mark 100%). That passes.", "Undoped oxides' lattice constants at room temperature, in r²SCAN+rVV10, PBEsol and the LDA: 12 values are off by a mean 0.2%, 0.3% and 1.2%, or with signs −0.2%, −0.3% and −1.2% (mark 0.5%). That passes.", "Undoped oxides' optical permittivity, which for the first method is PBEsol's on its structure, in r²SCAN+rVV10, PBEsol and the LDA: 7 values are off by a mean 15%, 16% and 15%, or with signs 15%, 16% and 15% (mark 10%). That misses.", "Undoped oxides' gaps, mostly optical ones, in HSE06, the dielectric-dependent hybrid, r²SCAN+rVV10, PBEsol and the LDA: 18 values are off by a mean 8%, 6%, 29%, 42% and 40%, or with signs −2.6%, 3.0%, −29%, −42% and −40% (mark 10%); 11 changes are off by 38%, 20%, 38%, 48% and 43% of their mean size (mark 50%); the sign is right in 10, 11, 10, 9 and 10 of 11 (mark 80%). That passes.", "A ferroelectric cell's permittivity is that of one frozen domain. So a dopant or strain that makes it more polar can lower it here, and yet raise it at room temperature, by bringing the Curie point nearer. No such permittivity has a check against measurements.", "A finer k-mesh moved a soft mode's force constant by up to 0.1 eV/Å² in rutile, anatase and SrTiO₃, which is about 3% of a permittivity of 100, and 30% of one of 1,000. Equivalent axes can differ by as much. Four cases were repeated whole on finer meshes, which moved their gaps by under 1%.", "In the first 63 repeats in Quantum ESPRESSO, with other potentials, PBEsol's 1/ε differed by a median 3%. Soft crystals differed more: KTaO₃'s permittivity was about 330 here and 2,500 there, and BaO's 109 and 75.", "A doped cell is one arrangement, and not an average over them. So the arrangement, and the cell's shape, can decide the sign of a change, and of a trend with the share.", "The learned potential slightly favours polar forms. Of the first 135 cells that were searched again from another seed, two ended lower, by 1 and 4 meV per formula unit. "], "doubts": ["Some of these results are doubtful; see the notes after them."], "static_permittivity_normal_to_the_film": {"r²SCAN+rVV10": 54.4, "PBEsol": 58.6, "LDA": 46.1}, "static_permittivity_along_a_b_c": {"r²SCAN+rVV10": [61.6, 90.8, 30.8], "PBEsol": [65.9, 100.0, 32.8], "LDA": [51.9, 127, 29.1]}, "mean_static_permittivity": {"r²SCAN+rVV10": 61.1, "PBEsol": 66.2, "LDA": 69.4}, "principal_static_permittivities": {"r²SCAN+rVV10": [28.1, 61.9, 93.2], "PBEsol": [30.0, 66.1, 103], "LDA": [26.6, 52.4, 129]}, "optical_permittivity_along_a_b_c": {"PBEsol on the r²SCAN+rVV10 structure": [6.68, 6.3, 5.93], "PBEsol": [6.67, 6.27, 5.93], "LDA": [6.71, 6.38, 5.96]}, "normal to the film": {"static_permittivity's_numerical_range": {"r²SCAN+rVV10": [53.3, 55.6], "PBEsol": [57.3, 60.1], "LDA": [45.4, 46.8]}, "permittivity_between_fields_of_±1_MV_per_cm": {"r²SCAN+rVV10": 53.4, "PBEsol": 56.9, "LDA": 45.8}, "polarisation_gained_in_each_field_uC_per_cm2": {"r²SCAN+rVV10": [4.76, 4.52], "PBEsol": [5.03, 4.87], "LDA": [4.03, 3.9]}, "energy_stored_in_each_field_J_per_cm3": {"r²SCAN+rVV10": [2.36, 2.22], "PBEsol": [2.49, 2.38], "LDA": [2.02, 1.93]}}, "soft_mode_along_a_b_c_per_cm": {"r²SCAN+rVV10": [113, 128, 292], "PBEsol": [108, 123, 123], "LDA": [126, 69, 291]}, "its_share_of_the_ions'_permittivity": {"r²SCAN+rVV10": [0.28, 0.14, 0.24], "PBEsol": [0.28, 0.34, 0.11], "LDA": [0.14, 0.32, 0.28]}, "the_cell's_lowest_and_highest_optical_vibration_per_cm": {"PBEsol": [52, 811]}, "gap_eV": {"r²SCAN+rVV10": 2.59, "PBEsol": 2.21, "LDA": 2.16, "HSE06": 3.74, "dielectric-dependent hybrid": 3.63}, "dielectric-dependent_hybrid's_share_of_exact_exchange": 0.159, "space_group": {"r²SCAN+rVV10": "P1, with a polar distortion", "PBEsol": "P1, with a polar distortion", "LDA": "P1, with a polar distortion"}, "a_b_c_A": {"r²SCAN+rVV10": [3.754, 3.877, 9.84], "PBEsol": [3.747, 3.872, 9.862], "LDA": [3.723, 3.844, 9.765]}, "angles_deg": {"r²SCAN+rVV10": [90.0, 91.6, 90.0], "PBEsol": [90.0, 91.6, 90.0], "LDA": [90.0, 91.7, 90.0]}, "volume_per_formula_unit_A3": {"r²SCAN+rVV10": 35.79, "PBEsol": 35.76, "LDA": 34.92}, "mean_polar_shift_of_Ti_along_a_b_c_A": {"r²SCAN+rVV10": [-0.005, -0.011, 0.003], "PBEsol": [-0.004, -0.014, 0.002], "LDA": [-0.006, -0.007, 0.002]}, "polarisation_of_the_ions'_shifts_by_formal_charges_uC_per_cm2": {"r²SCAN+rVV10": 2.1, "PBEsol": 2.4, "LDA": 1.6}, "as_a_film": {"normal_along_a_b_c": [0.93, 0.0, 0.37], "mean_stress_in_the_plane_GPa": {"r²SCAN+rVV10": 5.3, "PBEsol": 5.0, "LDA": 5.6}, "energy_over_the_stress-free_cell_meV_per_formula_unit": {"r²SCAN+rVV10": 24.3, "PBEsol": 22.7, "LDA": 24.8}}, "what_explains_them_in_r²SCAN+rVV10": {"by_element": {"Ti": {"mean_bond_A": 1.956, "shortest_bond_A": 1.879, "coordination": 5.8, "largest_shift_A": 0.11, "mean_PBEsol_born_charge_along_a_b_c_e": [6.63, 6.14, 5.53]}, "Zr": {"mean_bond_A": 2.073, "shortest_bond_A": 2.033, "coordination": 5.9, "largest_shift_A": 0.05, "mean_PBEsol_born_charge_along_a_b_c_e": [6.03, 5.74, 5.83]}, "O": {"largest_shift_A": 0.16, "mean_PBEsol_born_charge_along_a_b_c_e": [-3.28, -3.05, -2.78]}}, "framework's_bonds": {"ideal": 48, "lost": 0, "new": 0}, "valence_edge": {"over_the_mean_potential_at_the_oxygen_cores_eV": 122.24, "elements'_shares": {"O": 0.97}}, "conduction_edge": {"over_the_mean_potential_at_the_oxygen_cores_eV": 124.83, "elements'_shares": {"Ti": 0.97}}}, "changes": {"from": "anatase TiO₂ with 1 Zr for Ti in 8 formula units, as a (101) film at 0% biaxial strain", "1000 over the static permittivity normal to the film": {"r²SCAN+rVV10": 4.5, "PBEsol": 5.4, "LDA": 4.5, "methods_agree_on_the_sign": "yes"}, "1000 over the mean static permittivity": {"r²SCAN+rVV10": 0.1, "PBEsol": 1.2, "LDA": -5.4, "methods_agree_on_the_sign": "no"}, "the permittivity between fields of ±1 MV/cm normal to the film": {"r²SCAN+rVV10": -13.2, "PBEsol": -17.1, "LDA": -11.0, "methods_agree_on_the_sign": "yes"}, "the gap, in eV": {"r²SCAN+rVV10": 0.05, "PBEsol": 0.06, "LDA": 0.04, "HSE06": 0.06, "dielectric-dependent hybrid": 0.07, "methods_agree_on_the_sign": "yes"}}, "r²SCAN+rVV10_structure": {"cell_A": [[3.754, 3.879, -0.056], [3.754, -3.876, -0.056], [0.124, -0.001, -9.839]], "fractional_positions": {"Ti": "0.0047 0.5051 0.4942; 0.2342 0.2550 0.2454; 0.0066 0.9986 0.9968; 0.2458 0.7435 0.7604; 0.7525 0.2502 0.7607; 0.7381 0.7510 0.2450; 0.5061 0.4986 0.9968", "Zr": "0.5055 0.0056 0.4976", "O": "0.9938 0.4927 0.2892; 0.0002 0.4989 0.7165; 0.9990 0.9974 0.7989; 0.4946 0.9910 0.2828; 0.2474 0.2542 0.0411; 0.2480 0.2642 0.4459; 0.5004 0.9985 0.7156; 0.9973 0.9959 0.2021; 0.2428 0.7425 0.5528; 0.2532 0.7524 0.9584; 0.4987 0.4971 0.7989; 0.7651 0.2647 0.5535; 0.7522 0.7495 0.0412; 0.7644 0.7479 0.4457; 0.7520 0.2512 0.9585; 0.4976 0.4944 0.2021"}}, "notes_on_the_results": {"doubts": ["In r²SCAN+rVV10, PBEsol and the LDA the cell is polar, so its permittivity may be a frozen ferroelectric's, and far from that at room temperature."]}, "run_times": ["a search with the learned potential PET-MAD, 2 runs (24 atoms): 84 to 90 s each on 16 vCPUs (AMD EPYC).", "PBEsol relaxation in VASP, 5 runs (24 atoms): 118 to 190 s each on 16 vCPUs (AMD EPYC).", "PBEsol forces on displaced atoms in VASP, 7 runs (24 atoms): 900 to 1,417 s each on 16 vCPUs (AMD EPYC).", "r²SCAN+rVV10 relaxation in VASP, 2 runs (24 atoms): 534 to 931 s each on 16 vCPUs (AMD EPYC, Intel Xeon).", "PBEsol permittivity and Born charges by perturbation theory in VASP, 3 runs (24 atoms): 581 to 799 s each on 16 vCPUs (AMD EPYC).", "r²SCAN+rVV10 forces on displaced atoms in VASP, 8 runs (24 atoms): 621 to 1,222 s each on 16 vCPUs (AMD EPYC, Intel Xeon).", "r²SCAN+rVV10 relaxation under constant forces in VASP, 2 runs (24 atoms): 680 to 797 s each on 16 vCPUs (AMD EPYC).", "r²SCAN+rVV10 levels on a fine mesh in VASP (24 atoms): 682 s on 16 vCPUs (AMD EPYC).", "PBEsol relaxation under constant forces in VASP, 2 runs (24 atoms): 167 to 237 s each on 16 vCPUs (AMD EPYC).", "PBEsol levels on a fine mesh in VASP, 3 runs (24 atoms): 345 to 422 s each on 16 vCPUs (AMD EPYC).", "LDA relaxation in VASP, 2 runs (24 atoms): 184 to 331 s each on 16 vCPUs (AMD EPYC).", "LDA forces on displaced atoms in VASP, 5 runs (24 atoms): 148 to 518 s each on 16 vCPUs (AMD EPYC, Intel Xeon).", "LDA permittivity and Born charges by perturbation theory in VASP (24 atoms): 504 s on 16 vCPUs (AMD EPYC).", "LDA relaxation under constant forces in VASP, 2 runs (24 atoms): 112 to 179 s each on 16 vCPUs (AMD EPYC, Intel Xeon).", "LDA levels on a fine mesh in VASP (24 atoms): 170 s on 16 vCPUs (Intel Xeon).", "HSE06 single point in VASP, 2 runs (24 atoms): 811 to 823 s each on 32 vCPUs (AMD EPYC).", "dielectric-dependent hybrid single point in VASP (24 atoms): 475 s on 32 vCPUs (Intel Xeon)."]}